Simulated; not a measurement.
{"formula": "Zr2AlC", "space_group": "P6_3/mmc", "property": "relaxed structure and formation energy", "method": {"name": "r²SCAN", "program": "dft", "known_error": "On alloys and other crystals with few anions or none in our tests, it missed measured formation enthalpies by 0.05 eV per atom and volumes by 1.5% on average. Its competing phases and elements may have used any of our builds. Put on one zero, their energies agreed within 0.13 meV per atom in nine of ten, but about one magnetic run in fifty ended in another state."}, "notes": ["A learned potential took the relaxation's first steps, and DFT finished it. No distortion of lower symmetry was looked for, except any that an order of spins or orbitals brings, so the crystal may be unstable against one.", "The hull is built from a list of measured and predicted phases of these elements, in the same method. Most of those were relaxed by a learned potential and then loosely by DFT, which in a few left the potential's cell as it was.", "In our tests the cohesive energies of 22 transition metals missed by 0.4 eV per atom on average, and a compound carries its elements' errors in proportion.", "The states at the Fermi level are averaged over about 0.1 eV.", "The formation energy is relative to ω-Zr (lower in r²SCAN than its usual form), fcc Al and graphite.", "Our list of phases has no other structure of this formula, so none was compared.", "The relaxed crystal is itself among the listed phases, one from the Materials Project."], "values": {"formation_energy_eV_per_atom": -0.743, "energy_above_hull_meV_per_atom": 47, "cohesive_energy_eV_per_atom": 6.39, "band_gap_eV": 0.0, "states_at_fermi_level_per_eV_per_atom": 0.29, "unenhanced_sommerfeld_coefficient_mJ_per_K2_per_mol_of_atoms": 0.69, "density_g_per_cm3": 5.29, "volume_Å3_per_atom": 17.39, "magnetic_order": "none", "dimensions_of_bonding": 3, "is_polar": false, "nearest_neighbours_Å": {"Zr–C": 2.3, "Zr–Al": 3.06}, "neighbours": {"Zr": "3 C at 2.30 Å, 3 Al at 3.06 Å and 9 Zr (3 at 3.17 and 6 at 3.32 Å)", "Al": "6 Zr at 3.06 Å and 6 Al at 3.32 Å [anticuboctahedron]", "C": "6 Zr at 2.30 Å [CZr₆ octahedron]"}, "lowest_mixture_of_other_formulas": [{"formula": "Zr6C5", "space_group": "C2/m", "share_of_atoms": 0.55, "formation_energy_eV_per_atom": -0.975, "structure_is_from": "Alexandria"}, {"formula": "Zr6Al7", "space_group": "R-3m", "share_of_atoms": 0.39, "formation_energy_eV_per_atom": -0.558, "structure_is_by_analogy": true}, {"formula": "ZrAl2", "space_group": "P6_3/mmc", "share_of_atoms": 0.06, "formation_energy_eV_per_atom": -0.607, "structure_is_from": "the Materials Project"}], "energy_above_that_mixture_meV_per_atom": 47}, "measured": ["Measured: density 5.3 g/cm³ (theoretical density from lattice parameters)."], "structure": {"cell": {"a": 3.319, "c": 14.583}, "sites": [["Zr", "4f", "1/3", "2/3", 0.5868], ["Al", "2c", "1/3", "2/3", 0.25], ["C", "2a", 0, 0, 0]], "relaxed_in": "r²SCAN", "before_relaxation": {"source": "a calculated one from the Materials Project", "space_group": "P6_3/mmc", "cell": {"a": 3.319, "c": 14.582}, "sites": [["Zr", "4f", "1/3", "2/3", 0.5868], ["Al", "2c", "1/3", "2/3", 0.25], ["C", "2a", 0, 0, 0]]}}, "notes_on_the_results": {"notes": ["Through its 3 C, Zr shares edges with 3 Zr, and corners with 9 Zr (Zr–C–Zr 93 to 180°). That count leaves out Al.", "No lower state came from starting with parallel spins."]}, "run_times": {"relaxation_and_ground_state": ["r²SCAN single point, 5 runs (8 atoms): from 6 s (363 k-points, spin-polarised, light settings) to 9 s (98 k-points, spin-polarised) on 4 vCPUs (AMD EPYC), summing to 35 s.", "r²SCAN relaxation (8 atoms, 363 k-points, 5 steps): 11 s on 4 vCPUs (AMD EPYC).", "r²SCAN single point with band energies (8 atoms, 432 k-points, bands at 150 k-points): 11 s on 4 vCPUs (AMD EPYC).", "Together these used 3.8 vCPU-minutes."]}}